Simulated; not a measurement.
{"material": "amorphous Si₈₃Zr₁₇ oxide", "nominal_atomic_percent": {"O": 66.67, "Si": 27.67, "Zr": 5.67}, "how_its_cells_were_made": "The learned potential PET-MAD-S 1.6 cooled 6 melts of about 101 atoms (starting temperature 4100 to 4500 K) at 89 to 99 K/ps, with its pressure corrected to DFT's, to 45% of their starting temperature, and then to 300 K in a few ps. VASP, in r²SCAN+rVV10 without spin, then relaxed each glass's atoms and volume at 0 K. Springs kept the hot anions from pairing. So fast a quench leaves more disorder than a real glass has, and the composition may really crystallise or unmix.", "cell": "Number 3 of 6. One cell's values scatter about the glass's.", "atoms_in_the_cell": {"O": 66, "Si": 28, "Zr": 5}, "structure": {"method": "A learned potential's quench, last relaxed in r²SCAN+rVV10 by our DFT code.", "cubic_cell_side_angstrom": 11.249, "positions_angstrom": {"O": [[9.01, 6.34, 4.63], [4.31, 6.74, 10.81], [10.92, 9.42, 8.92], [1.76, 7.99, 7.53], [2.04, 1.89, 4.96], [7.45, 0.26, 1.96], [3.59, 6.21, 3.88], [7.23, 8.9, 2.72], [5.28, 7.25, 2.19], [5.82, 9.86, 0.76], [8.3, 9.09, 6.04], [11.08, 9.35, 4.22], [0.54, 8.93, 1.71], [11.23, 6.41, 0.7], [4.34, 2.22, 2.97], [6.8, 7.21, 7.12], [7.77, 10.1, 10.29], [6.22, 4.36, 7.19], [9.88, 8.49, 11.16], [10.13, 3.58, 7.87], [10.65, 6.78, 9.41], [0.03, 2.15, 10.13], [4.7, 4.68, 2.02], [7.71, 2.9, 8.71], [1.41, 6.76, 5.24], [5.24, 10.63, 3.23], [9.82, 4.7, 2.71], [6.14, 5.88, 9.27], [4.99, 2.94, 9.12], [2.85, 6.79, 1.49], [4.65, 2.62, 0.41], [1.23, 4.04, 3.32], [6.24, 1.41, 7.49], [0.94, 4.67, 10.13], [3.51, 1.32, 7.29], [7.23, 7.74, 0.38], [8.41, 5.4, 8.23], [6.74, 2.79, 1.79], [5.79, 8.53, 9.64], [9.53, 0.59, 8.78], [6.71, 10.07, 7.7], [3.49, 11.11, 5.35], [2.64, 2.58, 10.25], [0.26, 3.61, 5.73], [3.26, 9.16, 11.12], [1.8, 7.19, 10.33], [1.58, 11.01, 3.17], [2.34, 8.59, 3.59], [9.81, 7.45, 2.53], [1.36, 3.09, 8.08], [0.74, 5.53, 7.44], [6.96, 1.33, 10.75], [1.1, 0.27, 6.96], [11.22, 3.37, 1.03], [8.58, 8.28, 8.65], [3.7, 8.01, 5.78], [9.12, 1.89, 0.75], [10.86, 2.34, 3.55], [7.6, 6.14, 2.4], [3.26, 0.16, 1.16], [1.67, 11.05, 10.16], [9.39, 3.96, 10.37], [4.11, 7.1, 8.21], [4.2, 0.45, 10.04], [10.58, 7.61, 6.6], [3.8, 9.69, 7.81]], "Si": [[4.18, 2.09, 10.25], [8.92, 4.0, 8.82], [10.17, 2.8, 11.2], [0.53, 6.2, 10.43], [7.58, 8.67, 7.42], [0.79, 6.98, 6.73], [3.07, 10.78, 10.94], [5.11, 3.11, 1.86], [3.34, 8.22, 7.35], [9.06, 6.06, 3.07], [6.69, 9.08, 10.87], [6.43, 10.27, 2.22], [2.77, 7.4, 4.59], [7.51, 1.58, 0.99], [0.3, 4.01, 7.26], [2.4, 0.84, 6.19], [10.68, 7.87, 1.19], [9.96, 8.27, 9.52], [4.11, 6.15, 2.35], [0.87, 2.88, 4.46], [6.84, 7.49, 1.94], [11.04, 3.67, 2.58], [5.1, 7.08, 9.48], [1.05, 9.51, 3.17], [6.88, 5.75, 7.84], [6.19, 2.96, 8.05], [1.3, 3.16, 9.7], [3.01, 7.57, 0.07]], "Zr": [[7.65, 0.41, 9.08], [0.24, 0.01, 8.79], [9.68, 8.2, 4.98], [4.84, 11.11, 6.97], [3.51, 0.4, 3.1]]}}, "density": {"method": "The volume that VASP's r²SCAN+rVV10 gave after the learned potential's quench.", "known_error": "It was 4% from the measured density (root mean square) in 45 oxide glasses and dense films.", "g_per_cm3": 2.68}, "thermal_conductivity": {"method": "Calculated by the harmonic theory of Allen and Feldman, in r²SCAN+rVV10 without spin, by our plane-wave PAW DFT code. That relaxed the cell's atoms again at its volume, to 0.003 eV/Å, and found its force constants by perturbation theory, at 500 eV and Γ. They were interpolated to 4×4×4 wavevectors, with the long-ranged forces of the Born charges. A mode's diffusivity sums its couplings to the others by the heat flux, and we gave that sum's delta function a Gaussian's standard deviation of 1.5 meV, which is four spacings of the lower half of the modes. The modes have Bose–Einstein statistics, and the structure is frozen at every temperature. Anharmonicity, the long free paths of sound waves, any electrons' heat and a film's interfaces are left out.", "known_error": "It usually reads low, and it failed its check on films. For about 55 bulk oxide glasses at room temperature, it gave a median 0.8 of the measured value, and 0.65 to 1.1 for eight in ten. About a quarter of those were measured as diffusivities, which we multiplied by our own heat capacities. For 19 oxide and nitride films the median was 0.8 too, but that range was 0.5 to 1.6, and it predicted the changes between one laboratory's films no better than assuming none. In–Zn and In–Ga–Zn oxides read 0.45 to 0.75, and no oxide of Hf or Zr could be checked. Other temperatures are nearly unchecked, and the cold values can be much lower still, as Si₃N₄'s was at 100 K.", "at_300_k_w_per_m_k": 0.785, "along_x_y_and_z_at_300_k_w_per_m_k": [0.82, 0.793, 0.743], "by_temperature_w_per_m_k": {"100 K": 0.394, "150 K": 0.545, "200 K": 0.65, "250 K": 0.727, "300 K": 0.785, "400 K": 0.867, "500 K": 0.919, "600 K": 0.953}}, "dielectric_response": {"method": "Perturbation theory in r²SCAN+rVV10 by our DFT code, on a shifted 2×2×2 mesh, with the ions' part from the harmonic modes at Γ. One soft mode can dominate that part in a cell.", "known_error": "These weren't themselves checked against measurements. In 356 oxide cells both constants were a median 2% above those of a method in VASP, whose static constant erred by about 25% against measured oxides. That one was 1.6 to 1.8 times too high for five of nine films with much La or Zr, and only 0.4 to 0.6 of the four highest measured constants, those of Nb₂O₅, SrTa₂O₆, LaLuO₃ and a bismuth borate.", "electronic_dielectric_constant": 2.46, "static_dielectric_constant": 5.17, "mean_born_charges_e": {"O": -1.72, "Si": 3.29, "Zr": 4.32}}, "run_times": ["r²SCAN+rVV10 relaxation, perturbation theory with a field and Allen–Feldman sums in our DFT code (99 atoms): 407 s on 16 vCPUs (AMD EPYC)."]}